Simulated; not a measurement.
{"fragment": "cyclo[C(C)CCHCHCHCH]", "formula": "C7H4", "covered_by": "O*, 12 in the cell, or 10.7 a nm²", "face": "Mo(110)", "about": "Part of a network of reactions for the thermal atomic layer deposition of Mo on itself. The slab was cut from the crystal at rev-vdW-DF2's lattice (a = 3.149 Å), and is 6.7 Å thick, with its lowest 50% of atoms held. In rev-vdW-DF2's tests of this slab with Cl, CO and an adatom, a finer k-mesh than the energies' moved an energy of adsorption by up to 0.03 eV (1.5%), a wider cell (where the site was the same) by 0.02 eV (0.8%), and more held layers by 0.02 eV (0.9%), where the percentages are of those energies' mean size. ", "method": "Plane-wave PAW DFT in our DFT code. rev-vdW-DF2 made the structures and vibrations, from starts that learned potentials proposed, and r²SCAN+rVV10, optB88-vdW and RPBE are single points on those structures. optB88-vdW is close kin to rev-vdW-DF2, so their agreement shows little. RPBE has no dispersion, so it binds large fragments too weakly, to the slab and to each other. A star marks what is adsorbed. Energies are electronic, with no zero-point energy unless they say so. PET-MAD ran with D3 dispersion. The slab is Mo64, with its lowest 32 atoms held, in a cell of 1.12 nm² by 25 Å, with a dipole correction. Its k-mesh is 2×2 shifted for structures and 3×3 for energies, which are extrapolated from a Gaussian smearing of 0.2 eV. Each energy had a search for lower electronic states. rev-vdW-DF2's also tested for a magnet, and the other methods have spin only where it found one. In a bond or a structure the slab's atoms are marked (s) and the layer's (l), and z is from the slab's highest atom under the layer alone. Atoms count as bonded within 1.22 times the sum of their covalent radii plus 0.1 Å, and hollows of different stacking aren't told apart. Wavenumbers are with the slab held still, so by the reduced mass the stretch of a bond to one of its atoms is too low, by up to about half where that atom is much the lighter. The layer is held still too, so the stretch of a heavy atom's bond to one of its light atoms can be several times too low. The layer's copies are spectators, and whatever the equation names is added to them. Every structure has that same count, which stay whole on the slab but are arranged anew, and its energy is taken against the layer alone, as its own search arranged it, which needn't be the lowest way. What is added can squeeze the spectators into the rest of a small cell, which can cost more than on a wide face at this coverage. Only a metal atom that is added, bare or in a complex, may bond to spectators, and not if one of its ligands is their like. Any other bond to one counts as another species, and so as another step. Whether such a layer would form, or last at a process's temperature, isn't tested here.", "the_layer_alone_in_rev-vdW-DF2": {"copies_by_their_bonds": {"O to 3 Mo": 11, "O to 4 Mo": 1}}, "known_errors": ["Against 9 binding energies of H, O and small molecules on Ru, Rh and Ir, derived from measurements, the mean absolute error was 0.33 eV (29% of the mean size) in rev-vdW-DF2, 0.49 (43%) in r²SCAN+rVV10, 0.33 (29%) in optB88-vdW and 0.29 (25%) in RPBE. In rev-vdW-DF2, all of them were too strong. RPBE's error is mostly that of NH₃ and two alkanes, which it binds too weakly or not at all. In rev-vdW-DF2, 7 differences between them of over 0.2 eV (0.61 on average) were 25% off, and 100% had the right sign. So rev-vdW-DF2 missed our pass mark (0.2 eV and 25%, with differences under 50% off and 85% right in sign). Trends between faces are barely tested. No measured case had a halogen, a precursor or a large ligand, or was on Mo or a compound.", "That check is of clean faces. Among spectators only two values were checked, water's binding among O on Ru and CO's barrier to burning among O on Rh (with 0.44 of a layer, against the measured 0.5), and the mean absolute error was 0.18 eV (20% of the mean size) in rev-vdW-DF2, 0.33 (37%) in r²SCAN+rVV10, 0.18 (21%) in optB88-vdW and 0.27 (30%) in RPBE. These are too few for a pass.", "A lower arrangement may exist. A fragment that is no step's reactant has seldom had such a start.", "Of 161 random states and tops on covered faces, a search twice as long from another seed found one lower by over 0.1 eV for 29 (18%), by 1.12 eV at most, and only a higher one for 25. It found one for 1 of the 2 that had none.", "In 14 random cases with no spin in the narrower cells, VASP's r²SCAN+rVV10 gave the saddles' heights over their two ends within 0.008 eV of this program's on average (1.0% of their mean size), and 0.04 eV at worst."], "search": "The learned potential PET-MAD relaxed 72 starts, and then 64 changes to the lowest. Some were set aside, as it bonded to a spectator (21 starts); it broke up (9 starts). Another learned potential relaxed the lowest again. DFT relaxed 4 of the proposed structures.", "reaction": "7 CH4(g) → cyclo[C(C)CCHCHCHCH]* + 12 H2(g)", "its_energy_eV": {"covered": {"rev-vdW-DF2": 7.32, "r²SCAN+rVV10": 8.34, "optB88-vdW": 7.35, "RPBE": 9.66, "range": "2.34 eV, 29% of their mean size (1.02 eV without RPBE)", "signs": "agree"}, "clean": {"rev-vdW-DF2": 6.01, "r²SCAN+rVV10": 6.89, "optB88-vdW": 6.16, "RPBE": 8.44}}, "rise_from_the_clean_face_eV": {"rev-vdW-DF2": 1.31, "r²SCAN+rVV10": 1.45, "optB88-vdW": 1.19, "RPBE": 1.21, "range": "0.26 eV, 20% of their mean size (0.26 eV without RPBE)", "signs": "agree"}, "in_rev-vdW-DF2": {"bonded": "C to 4 Mo; C to 2 Mo; C to 3 Mo", "bonded_on_the_clean_face": "C to 3 Mo (×2); C to 1 Mo (×4); C to 2 Mo", "bonds_to_the_slab_Å": {"C1–Mo(s)": [2.1, 2.11, 2.12, 2.15], "C2–Mo(s)": [2.39, 2.61], "C3–Mo(s)": [2.37, 2.4, 2.48]}, "own_bonds_Å": {"C1–C2": 1.45, "C2–C3": 1.46, "C3–C4": 1.43, "C4–C6": 1.38, "C6–C8": 1.41, "C2–C10": 1.42, "C8–C10": 1.37}, "bader_charge_e": -1.21, "bader_charges_e": {"C1": -0.91, "C2": -0.09, "C3": -0.48, "C4": 0.02, "C6": -0.0, "C8": 0.01, "C10": 0.01}, "work_function_eV": {"the_layer_alone": 5.94, "with_it": 5.04}, "wavenumbers_cm-1": "46 104 124 215 227 265 416 457 565 600 624 658 696 743 841 845 936 952 980 1025 1084 1155 1201 1236 1263 1393 1413 1505 1568 3081 3091 3102 3126", "to_the_nearest_spectators_Å": ["H5–O(l) 2.26", "C1–O(l) 2.74", "C1–O(l) 2.74"], "structure_Å": "C1 0.00 0.00 0.75; C2 0.09 -0.81 1.95; C3 -0.14 -2.23 1.74; C4 -0.12 -3.03 2.93; H5 -0.32 -4.10 2.87; C6 0.15 -2.48 4.17; H7 0.16 -3.14 5.04; C8 0.39 -1.10 4.33; H9 0.60 -0.70 5.32; C10 0.36 -0.26 3.24; H11 0.52 0.81 3.32; Mo(s) -1.32 -1.38 -0.17; Mo(s) -1.43 1.35 -0.12; Mo(s) 1.48 -1.34 0.08; Mo(s) 1.32 1.38 -0.14; Mo(s) -0.14 -3.80 -0.03; O(l) -1.56 -4.79 1.10; O(l) -2.74 -0.01 0.84; O(l) 2.72 0.21 0.92"}, "run_times": ["a search for a fragment's layers with the learned potential PET-MAD (89 atoms): 1,288 s on 16 vCPUs (AMD EPYC).", "anneals by molecular dynamics, and relaxations with a learned potential, and not DFT (76 atoms): 125 s on one shared H100.", "relaxations with a learned potential, and not DFT, 2 runs (76 to 87 atoms): 2 to 3 s each on one shared H100.", "rev-vdW-DF2 relaxation of a slab in our DFT code, 9 runs (76 to 87 atoms): 40 to 363 s each on 16 vCPUs (AMD EPYC, Intel Xeon).", "rev-vdW-DF2 single point on a slab in our DFT code, with a search for lower electronic states, 4 runs (76 to 87 atoms): 20 to 450 s each on 16 vCPUs (AMD EPYC).", "a search for a fragment's poses with the learned potential PET-MAD (75 atoms): 331 s on 16 vCPUs (AMD EPYC).", "a search for a fragment's poses among spectators with the learned potential PET-MAD (87 atoms): 449 s on 16 vCPUs (AMD EPYC).", "r²SCAN+rVV10 single point on a slab in our DFT code, with a search for lower electronic states, 2 runs (76 to 87 atoms): 150 to 812 s each on 16 vCPUs (AMD EPYC, Intel Xeon).", "optB88-vdW single point on a slab in our DFT code, with a search for lower electronic states, 2 runs (76 to 87 atoms): 68 to 218 s each on 16 vCPUs (AMD EPYC, Intel Xeon).", "RPBE single point on a slab in our DFT code, with a search for lower electronic states, 2 runs (76 to 87 atoms): 35 to 90 s each on 16 vCPUs (AMD EPYC, Intel Xeon).", "rev-vdW-DF2 force constants of an adsorbate by finite differences in our DFT code, 2 runs (87 atoms): 614 to 636 s each on 16 vCPUs (AMD EPYC)."]}